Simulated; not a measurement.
{"formula": "CoSO4", "space_group": "Pnma", "property": "Raman spectrum", "method": {"name": "harmonic modes at Γ, from force constants by displacements in r²SCAN+U, and Raman tensors by perturbation theory in PBEsol, with Placzek's formula for a powder's areas at 532 nm and 300 K, off resonance", "program": "The DFT code, with our own scripts for the modes, their symmetries and their areas", "known_error": "In our tests on 11 magnets with a gap, ten of them with a U, half of 62 measured Raman lines were met within 1.2%, and nine in ten within 3.8%."}, "notes": ["Strongest means of largest area. Widths aren't calculated, and a narrow line may stand taller.", "At third order the DFT code takes a magnet only in a GGA without a U, whose gap is usually far too narrow, and the response may then be several times too large. So the lines' areas, the permittivity and any longitudinal frequency are unsettled, and nothing that rests on them counts as a value.", "Only a few kinds of bond are examined in naming a mode's motion, so it may also stretch others.", "Scattering by magnons is left out.", "The remaining notes are on the crystal's structure and ground state.", "In our tests on oxides, the gap in r²SCAN with a U missed measured ones by 0.5 eV on average, and was about as often too wide as too narrow.", "r²SCAN+U can choose the wrong magnetic order, or give one to a crystal that really has none."], "caution": "Some of these results are doubtful; see the notes after them.", "structure": {"cell": {"a": 8.637, "b": 6.693, "c": 4.745}, "sites": [["Co", "4a", 0, 0, 0], ["S", "4c", 0.1792, 0.25, 0.4784], ["O", "4c", 0.1259, 0.25, 0.7762], ["O", "4c", 0.3533, 0.25, 0.4621], ["O", "8d", 0.1259, 0.0665, 0.341]], "relaxed_in": "r²SCAN+U (U = 2.3 eV on Co)", "starting_structure": "a measured one from the Crystallography Open Database"}, "values": {"lines_allowed_by_symmetry": 30, "strongest_line_cm-1": null, "strongest_line_percent_of_area": null, "strongest_line_efficiency_1e-9_per_cm_per_sr": null, "total_efficiency_1e-9_per_cm_per_sr": null, "lines": [{"frequency_cm-1": 114, "symmetry": "B3g", "area_percent_of_strongest": null, "kinetic_energy_and_motion": "O 69%, S 31%; shifts SO₄ groups"}, {"frequency_cm-1": 159, "symmetry": "Ag", "area_percent_of_strongest": null, "kinetic_energy_and_motion": "O 71%, S 29%; shifts SO₄ groups"}, {"frequency_cm-1": 159, "symmetry": "B1g", "area_percent_of_strongest": null, "kinetic_energy_and_motion": "O 74%, S 26%; shifts SO₄ groups"}, {"frequency_cm-1": 161, "symmetry": "B2g", "area_percent_of_strongest": null, "kinetic_energy_and_motion": "O 100%; turns SO₄ groups"}, {"frequency_cm-1": 193, "symmetry": "B2g", "area_percent_of_strongest": null, "kinetic_energy_and_motion": "O 69%, S 31%; shifts SO₄ groups"}, {"frequency_cm-1": 195, "symmetry": "Ag", "area_percent_of_strongest": null, "kinetic_energy_and_motion": "O 77%, S 23%; shifts SO₄ groups"}, {"frequency_cm-1": 223, "symmetry": "Ag", "area_percent_of_strongest": null, "kinetic_energy_and_motion": "O 93%; turns SO₄ groups"}, {"frequency_cm-1": 234, "symmetry": "B1g", "area_percent_of_strongest": null, "kinetic_energy_and_motion": "O 99%; turns SO₄ groups"}, {"frequency_cm-1": 252, "symmetry": "B3g", "area_percent_of_strongest": null, "kinetic_energy_and_motion": "O 97%; turns SO₄ groups"}, {"frequency_cm-1": 257, "symmetry": "B2g", "area_percent_of_strongest": null, "kinetic_energy_and_motion": "O 67%, S 33%; shifts SO₄ groups"}, {"frequency_cm-1": 277, "symmetry": "B3g", "area_percent_of_strongest": null, "kinetic_energy_and_motion": "O 100%; turns SO₄ groups"}, {"frequency_cm-1": 334, "symmetry": "B1g", "area_percent_of_strongest": null, "kinetic_energy_and_motion": "O 89%; turns SO₄ groups"}, {"frequency_cm-1": 435, "symmetry": "Ag", "area_percent_of_strongest": null, "kinetic_energy_and_motion": "O 98%; bends SO₄ groups"}, {"frequency_cm-1": 461, "symmetry": "B2g", "area_percent_of_strongest": null, "kinetic_energy_and_motion": "O 99%; bends SO₄ groups"}, {"frequency_cm-1": 494, "symmetry": "B1g", "area_percent_of_strongest": null, "kinetic_energy_and_motion": "O 99%; bends SO₄ groups"}, {"frequency_cm-1": 506, "symmetry": "B3g", "area_percent_of_strongest": null, "kinetic_energy_and_motion": "O 100%; bends SO₄ groups"}, {"frequency_cm-1": 580, "symmetry": "B2g", "area_percent_of_strongest": null, "kinetic_energy_and_motion": "O 79%, S 21%; bends SO₄ groups"}, {"frequency_cm-1": 585, "symmetry": "Ag", "area_percent_of_strongest": null, "kinetic_energy_and_motion": "O 75%, S 25%; bends SO₄ groups"}, {"frequency_cm-1": 593, "symmetry": "Ag", "area_percent_of_strongest": null, "kinetic_energy_and_motion": "O 73%, S 27%; bends SO₄ groups"}, {"frequency_cm-1": 606, "symmetry": "B2g", "area_percent_of_strongest": null, "kinetic_energy_and_motion": "O 75%, S 25%; bends SO₄ groups"}, {"frequency_cm-1": 674, "symmetry": "B3g", "area_percent_of_strongest": null, "kinetic_energy_and_motion": "O 76%, S 24%; bends SO₄ groups"}, {"frequency_cm-1": 686, "symmetry": "B1g", "area_percent_of_strongest": null, "kinetic_energy_and_motion": "O 83%, S 17%; bends SO₄ groups"}, {"frequency_cm-1": 969, "symmetry": "Ag", "area_percent_of_strongest": null, "kinetic_energy_and_motion": "O 70%, S 30%; stretches S–O"}, {"frequency_cm-1": 979, "symmetry": "B2g", "area_percent_of_strongest": null, "kinetic_energy_and_motion": "O 93%; stretches S–O"}, {"frequency_cm-1": 1014, "symmetry": "Ag", "area_percent_of_strongest": null, "kinetic_energy_and_motion": "O 78%, S 22%; stretches S–O"}, {"frequency_cm-1": 1086, "symmetry": "B2g", "area_percent_of_strongest": null, "kinetic_energy_and_motion": "O 58%, S 42%; stretches S–O antisymmetrically"}, {"frequency_cm-1": 1087, "symmetry": "Ag", "area_percent_of_strongest": null, "kinetic_energy_and_motion": "O 65%, S 35%; stretches S–O antisymmetrically"}, {"frequency_cm-1": 1179, "symmetry": "B2g", "area_percent_of_strongest": null, "kinetic_energy_and_motion": "O 60%, S 40%; stretches S–O antisymmetrically"}, {"frequency_cm-1": 1184, "symmetry": "B3g", "area_percent_of_strongest": null, "kinetic_energy_and_motion": "O 59%, S 41%; stretches S–O antisymmetrically"}, {"frequency_cm-1": 1215, "symmetry": "B1g", "area_percent_of_strongest": null, "kinetic_energy_and_motion": "O 56%, S 44%; stretches S–O antisymmetrically"}], "optical_modes_by_where_symmetry_allows_them": {"Raman": "9Ag + 6B1g + 9B2g + 6B3g", "infrared": "11B1u + 8B2u + 11B3u", "neither Raman nor infrared": "9Au"}, "mean_electronic_permittivity_in_PBEsol": null}, "ground_state": {"method": "r²SCAN+U", "program": "dft", "energy_above_hull_meV_per_atom": 0, "magnetic_order": "antiferromagnetic"}, "notes_on_the_results": {"notes": ["Those differ slightly, which adds to the error of any difference between the runs, and can by itself fail a check.", "By the unsettled areas, the line of largest area, at 1179 cm⁻¹ and of symmetry B2g, has an efficiency of 6530 × 10⁻⁹ per cm and steradian, and 55% of the area of all the lines. Together, they have 11766 × 10⁻⁹ per cm and steradian.", "In the vibration at 1179 cm⁻¹, with the largest move of an atom taken as 0.1 Å, the first-order changes of length include −0.19 to +0.19 Å for S–O (1.46 to 1.51 Å long, and changing most at 1.51) and −0.07 to +0.07 Å for Co–O (2.00 to 2.26 Å long, and changing most at 2.00).", "For the three strongest lines by the unsettled areas, the sites with at least 15% of the kinetic energy are: S (40%), O3 (34%) and O2 (21%) in the B2g line at 1179 cm⁻¹; S (42%), O1 (27%) and O3 (22%) in the B2g line at 1086 cm⁻¹; O2 (67%) and S (30%) in the Ag line at 969 cm⁻¹. An element's sites are numbered in the structure's order.", "With a least direct gap of only 0.47 eV in PBEsol, the Raman strengths are rough, and in our test a gap of 1.2 eV gave ZnO the wrong strongest line. They grow fast as a gap narrows, so any error in the gap shows in them, and a laser of 2.33 eV that is near the real gap, or above it, gives other strengths, by resonance.", "A separate calculation of its harmonic spectrum, by frozen waves, found no imaginary mode at its own wavevectors."]}, "run_times": {"this_property": ["r²SCAN+U finite-difference Γ-point phonons with their ground state (24 atoms, 36 k-points, spin-polarised): 34 min on 16 vCPUs (AMD EPYC).", "PBEsol single point (24 atoms, 36 k-points, spin-polarised): 18 s on 4 vCPUs (AMD EPYC).", "PBEsol DFPT Raman tensors and χ⁽²⁾ with their ground state (24 atoms, 60 k-points, 96-point k-mesh for the field's response in a reduced basis, spin-polarised): 23 min on 16 vCPUs (AMD EPYC).", "PBEsol single point (24 atoms, 36 k-points, spin-polarised): 29 s on 4 vCPUs (AMD EPYC).", "PBEsol single point (24 atoms, 144 k-points, spin-polarised): 22 s on 16 vCPUs (AMD EPYC).", "PBEsol single point with band energies, 2 runs (24 atoms, 144 k-points, spin-polarised): 15 s (bands at 20 k-points) and 57 s (bands at 160 k-points) on 16 vCPUs (AMD EPYC).", "Together these used 16 vCPU-hours."]}}